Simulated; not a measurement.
{"formula": "Sb2S3", "space_group": "C2/m", "property": "point defect", "of": {"defect": "F on S's site", "site": ["S", "4i", 0.4263, 0, 0.6556]}, "method": {"name": "DD-RSH-CAM supercell at one k-point, with the atoms held where r²SCAN+rVV10 left them after a search in PBEsol, and corrected for its size", "program": "VASP 6.6.1, with our DFT code for the band gap and the permittivities, and pydefect 0.10.1 for the correction", "known_error": "Seventeen donors' levels were 0.19 eV from measured ones on average, but the six deeper than 0.1 eV were 0.4 off and the worst 1.7."}, "notes": ["Charges from +1 to −1 were calculated, in a supercell of 50 atoms whose images lie 11.2 Å apart. There, at one mean-value k-point, away from Γ, VASP relaxed 13 defect structures with PBEsol, and then, with r²SCAN+rVV10, the best at each charge that the defect held. A relaxation stops, often at its first step in the second functional, once it is predicted to gain under 4 meV more in the first or 8 meV in the second, and that gain is counted. One that runs out of steps may have up to 50 meV left. The size correction (after Kumagai and Oba) uses a static permittivity of 9 to 70 by axis. Of three sites it is on the one that is lowest at a charge of +1, by 0.03 and 0.10 eV in PBEsol. Its other charges were started only there, and on another site its levels may differ.", "Only the nearest neighbours are listed, so longer bonds may be left out.", "The remaining notes are on the crystal's structure and ground state.", "The gap in r²SCAN+rVV10 is typically 20 to 30% too narrow, by our tests."], "caution": "Some of these results are doubtful; see the notes after them.", "values": {"host_band_gap_eV": 1.75, "stable_charges": [1, -1], "transition_levels": [{"charges": "+1/-1", "above_valence_band_eV": 1.56, "below_conduction_band_eV": 0.19}]}, "structure": {"cell": {"a": 13.762, "b": 3.805, "c": 11.176, "beta": 80.95}, "sites": [["Sb", "4i", 0.1284, 0, 0.4894], ["Sb", "4i", 0.2847, 0, 0.8319], ["S", "4i", 0.1342, 0, 1.0729], ["S", "4i", 0.2925, 0, 0.3682], ["S", "4i", 0.4263, 0, 0.6556]], "relaxed_in": "r²SCAN+rVV10", "starting_structure": "a guess, made by putting other elements into a known structure and scaling its cell"}, "ground_state": {"method": "r²SCAN+rVV10", "program": "our DFT code", "energy_above_hull_meV_per_atom": 50, "magnetic_order": "none"}, "notes_on_the_results": {"notes": ["VASP then ran DD-RSH-CAM on two of the defect's structures and on the perfect cell, with the atoms held. Those are the states that were stable in r²SCAN or might become so, and the hybrid hasn't tested any other charge. The valence-band top is the perfect cell's highest level, moved by r²SCAN's step from its k-point to the true top, and the gap of 1.7 eV is DD-RSH-CAM's by our DFT code. These values leave out spin–orbit coupling, which narrows the ground state's gap by 0.04 eV. DD-RSH-CAM's share of exact exchange falls from 100% at short range to 12% at long range, which is the inverse of the crystal's electronic permittivity, and is half way between at 0.4 Å.", "As the Fermi level rises through the gap, the defect's charge goes from +1 to −1. (+1/−1) lies 1.56 eV above the valence-band top and 0.19 eV below the conduction-band bottom. It takes more than one electron at once (negative U), and there the charge 0 lies 0.19 eV higher by a hydrogen-like estimate.", "Counting from the valence-band top, the study from r²SCAN+rVV10's energies, in HSE06's gap of 1.6 eV, has (+1/−1) at 1.40 eV. That puts (+1/−1) 0.21 eV below HSE06's conduction-band bottom.", "At a charge of +1, it has 3 Sb at 2.10 to 2.76 Å, where S had 3 Sb at 2.54 to 2.68 Å, and lies 0.6 Å off the site. At a charge of −1, it has 2 Sb at 2.13 to 2.59 Å, where S had 3 Sb at 2.54 to 2.68 Å (of which 1 Sb is now 3.25 Å away), and lies 1.0 Å off the site, and one Sb atom has moved 0.9 Å towards the defect's site.", "At a charge of +1, DD-RSH-CAM leaves a force of 0.9 eV/Å, net of any in the perfect cell, on an atom, so that state might gain up to some tenths of an eV by relaxing.", "The remaining notes are on the crystal's structure and ground state.", "The crystal's relaxation moved far from the starting structure.", "Started from a learned potential's guess instead, DFT relaxes the crystal into another form, with space group C2/m and 26.08 Å³ per atom, which is 12 meV per atom lower.", "The crystal lies 50 meV per atom above another structure of this formula, one from the Materials Project in space group Pnma."]}, "run_times": {"this_property": ["Our DFT code, r²SCAN DFPT permittivity and Born charges with their ground state (10 atoms, 96 k-points, further k-points of its own for the field's response): 35 s on 16 vCPUs (AMD EPYC).", "Our DFT code, RPA@r²SCAN dielectric matrix at one q-point with its ground state (10 atoms, 3 k-points, 1,206 empty bands, 150 eV screening cutoff): 23 s on 16 vCPUs (AMD EPYC).", "Our DFT code, DD-RSH-CAM single point (10 atoms, 60 k-points): 94 s on 16 vCPUs (Intel Xeon).", "Our DFT code, DD-RSH-CAM's screened stand-in single point with band energies (10 atoms, 60 k-points, bands at 3 k-points): 2.7 min on 16 vCPUs (AMD EPYC).", "Our DFT code, r²SCAN single point, 2 runs (10 atoms): 7 s (36 k-points) and 14 s (144 k-points) on 4 vCPUs (AMD EPYC).", "Our DFT code, r²SCAN single point with band energies (10 atoms, 36 k-points, bands at 98 k-points): 6 s on 16 vCPUs (AMD EPYC).", "Our DFT code, r²SCAN single point with band energies, 2 runs (10 atoms, 36 k-points): 9 s (bands at 15 k-points) and 12 s (bands at 31 k-points) on 4 vCPUs (AMD EPYC).", "Our DFT code, HSE06 single point with band energies (10 atoms, 60 k-points, bands at 3 k-points): 2.5 min on 16 vCPUs (AMD EPYC).", "Our DFT code, r²SCAN single point with band energies (10 atoms, 96 k-points, bands at 4 k-points): 12 s on 4 vCPUs (Intel Xeon).", "Our DFT code, r²SCAN DFPT Γ-point phonons, permittivity and Born charges with their ground state (10 atoms, 96 k-points, further k-points of its own for the field's response): 47 s on 16 vCPUs (AMD EPYC).", "Our DFT code, r²SCAN DFPT Γ-point phonons with their ground state (10 atoms, 405 k-points): 82 s on 16 vCPUs (AMD EPYC).", "pydefect, finite-size charge corrections, 14 runs: 2 to 3 s each on 4 vCPUs (AMD EPYC), summing to 30 s.", "Its runs, timed or not, include those on the perfect crystal, and the semilocal search for the defect's structures."]}}